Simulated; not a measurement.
{"material": "amorphous SiO₂/largely crystalline HfO₂ with an oxide layer of 50% Be and 50% Nb, at 10.9×10¹⁴ cations/cm²", "family": "thinner and thicker dipole layers between amorphous silica and largely crystalline hafnia", "design": {"dopant": "Nb", "codopant": "Be", "share": 50, "cations": 12}, "added_cations_1e14_per_cm2": {"Be": 5.44, "Nb": 5.44}, "method": "Learned potentials made this structure. NEP89 quenched the two films, and PET-MAD relaxed them, and then, with every mass set to 25 u, melted the middle of the stack at 5000 K, held it at 3200 K for 4.5 ps, cooled it to 1400 K in 9 ps and then to 100 K, and relaxed it. r²SCAN at 500 eV (PAW, Γ point, dipole correction) then relaxed it for up to 12 steps, towards 0.12 eV/Å. Atoms tagged 0 stayed where the potentials put them, and those tagged 2 moved as one body. The undoped stacks' and crystalline oxides' values were calculated beforehand in the DFT code, with the same PAW files. A threshold shift is the vacuum step of a blank, which is the same stack with a layer of HfO₂, less this stack's. The blank's layer has as many cations as this one. What HSE06 adds to the blank is taken from a blank with eight. No cell was tested for whether bonds still join the silica to the hafnia.", "check_against_measurements": "At this dose the method failed its check. With La, Al and Y, mean shifts from the blank were 0.37 V off, where predicting no shift gives 0.29, though the three came out in the measured order. From the stack with no layer, which wasn't the check's zero, they were 0.20 V off. The measured values were interpolated or scaled from other doses, and the other elements and quantities are unchecked at this one. No measured shift was compared for Be. No measured shift was compared for Nb.", "limits": "There is no silicon channel, gate metal or fixed charge, and the layer was put at the interface by hand. The potentials have no explicit long-range electrostatics. PET-MAD's energies favour large dipoles more than r²SCAN's do, so it probably exaggerates differences between layers. The slab's free faces can set its gap. The melt's height is fixed by an assumed volume for each oxide, which the added thickness mostly repeats.", "note": "This is one small glass. Its step scatters from glass to glass by 0.6 to 1.2 V, depending on the layer, so only the mean of many is a prediction. A state's shares are as the DFT code divides it among the atoms, and another division would give other shares.", "zero_of_the_shifts": "The blank only adds HfO₂ to HfO₂, which should shift nothing, yet its vacuum step lies 0.41 ± 0.05 V from that of the stack with no layer, for an unknown cause. So the zero of these shifts is unsure by about that much, and those from the blank were mostly more negative than the measured ones. This layer's mean shift is negative from the blank and positive from the stack with no layer, so the calculation doesn't show which way it moves a threshold.", "threshold_shift_of_all_cells_V": {"mean": -0.128, "standard_error": 0.07, "cells": 126, "mean_from_the_stack_with_no_layer": 0.292}, "r2SCAN": {"vacuum_step_hafnia_less_silica_eV": -0.612, "slab_gap_eV": 2.279, "highest_filled_state_shares": {"Si": 0.0, "O": 0.95, "Hf": 0.05, "Nb": 0.0, "Be": 0.0}, "lowest_empty_state_shares": {"Si": 0.02, "O": 0.34, "Hf": 0.0, "Nb": 0.64, "Be": 0.0}, "threshold_shift_V": -0.892, "largest_force_left_eV_per_angstrom": 0.549, "dopants": {"Be": {"effective_coordination_number": 3.02, "oxygen_bond_angstrom": 1.565, "share_of_its_oxygens_on_Si": 0.5, "share_of_its_oxygens_on_Hf": 0.25}, "Nb": {"effective_coordination_number": 4.07, "oxygen_bond_angstrom": 1.886, "share_of_its_oxygens_on_Si": 0.36, "share_of_its_oxygens_on_Hf": 0.32}}, "Si_O_Si_bridges": 38, "oxygens_on_one_Si": 20, "O_O_bonds": 0}, "structure_from_the_learned_potentials": {"cell_angstrom": [10.5, 10.5, 30.0], "elements": "Si O Si O O O O O O Si O O Si O O O Si O O O Si O O O Si O O O O O Si O Si Si Si Si Si Si O O O O O Si Si O O O Si O O Si O Si Si O O Si O Si O O O O Si O O O O O Si O O Hf O O O O O O O O Hf Hf O Hf O O Hf O O O O O O O O O Hf Hf Hf Hf Hf Hf Hf O Hf O O O O O Hf Hf Hf Hf O O O Hf O O O Hf O O O Hf O O O O O Hf Hf O O O O Hf O Hf O O O Nb Nb O Be O O O Nb Be Nb O O O O Be O O O Nb Be Be O O O Be O O O O O O Nb", "tags": "001010011000010001111111000001010000111000110110110101100110010001101110211221221112112121212112221212111221111211212211222211222212122112121221111111111111111111111111111111111", "positions_angstrom": [[4.132, 8.754, 5.994], [2.688, 8.373, 5.293], [0.233, 6.949, 17.185], [7.721, 10.191, 6.356], [5.228, 8.538, 21.011], [3.812, 10.216, 6.602], [1.936, 1.716, 6.113], [4.325, 2.474, 10.393], [8.187, 10.152, 11.243], [5.612, 3.394, 6.706], [0.353, 2.418, 8.203], [10.269, 0.332, 6.709], [8.254, 7.881, 8.53], [9.383, 2.942, 10.361], [8.756, 3.938, 7.965], [3.432, 5.638, 8.413], [9.342, 2.672, 8.796], [3.265, 5.391, 11.623], [1.042, 7.207, 13.41], [6.792, 2.726, 10.537], [1.983, 8.487, 12.994], [5.438, 5.011, 10.178], [5.742, 9.252, 14.067], [1.433, 6.117, 10.009], [0.407, 1.832, 6.664], [3.043, 1.366, 8.382], [9.001, 9.326, 8.513], [4.945, 4.82, 6.283], [0.233, 7.231, 5.614], [10.111, 7.666, 18.498], [9.237, 6.753, 6.053], [3.8, 7.368, 10.042], [8.638, 3.799, 6.338], [2.546, 6.866, 9.038], [3.883, 5.871, 6.858], [1.753, 7.31, 6.14], [8.913, 0.566, 12.397], [4.302, 1.787, 16.83], [1.964, 1.398, 10.897], [9.83, 2.774, 5.837], [2.514, 5.866, 5.962], [5.71, 3.415, 8.311], [8.988, 1.851, 16.679], [1.889, 4.741, 10.84], [7.04, 8.724, 6.136], [1.857, 1.869, 13.567], [0.155, 10.444, 18.724], [8.46, 1.379, 8.318], [5.512, 3.416, 9.876], [8.267, 2.07, 12.556], [4.424, 7.41, 6.882], [7.308, 8.782, 11.257], [5.634, 8.903, 5.332], [4.541, 6.142, 10.862], [8.107, 3.108, 11.338], [9.16, 6.843, 7.676], [8.917, 5.226, 5.625], [2.846, 2.18, 9.78], [7.798, 7.705, 10.089], [3.354, 1.25, 6.814], [6.888, 8.104, 7.658], [1.081, 3.898, 11.921], [7.098, 3.296, 6.041], [4.581, 2.198, 6.302], [8.854, 0.055, 7.468], [2.26, 3.686, 9.655], [7.247, 7.047, 15.024], [1.863, 7.658, 7.76], [7.753, 7.941, 12.655], [5.408, 6.462, 12.253], [0.129, 6.292, 14.388], [8.114, 7.74, 5.39], [9.113, 1.582, 24.653], [6.503, 1.676, 19.16], [8.031, 5.089, 21.019], [6.304, 1.579, 24.703], [9.114, 5.084, 24.651], [0.367, 0.084, 16.079], [1.374, 3.33, 22.892], [3.87, 8.58, 24.654], [7.975, 8.642, 20.975], [7.976, 9.521, 16.299], [4.001, 6.81, 20.642], [10.408, 10.328, 24.28], [7.86, 3.385, 19.083], [3.984, 3.365, 20.565], [3.864, 1.586, 24.649], [5.209, 5.109, 20.894], [7.742, 1.581, 23.18], [5.575, 10.18, 19.111], [3.905, 6.83, 22.694], [9.235, 5.897, 13.594], [9.12, 8.582, 24.654], [8.134, 0.034, 18.846], [5.296, 6.927, 19.057], [3.861, 5.084, 24.655], [6.303, 5.08, 24.704], [3.899, 3.337, 22.694], [1.433, 8.607, 19.335], [5.158, 6.831, 24.28], [6.54, 8.479, 19.525], [2.493, 5.082, 23.178], [9.346, 3.311, 20.468], [9.305, 6.828, 20.468], [6.562, 5.076, 19.401], [6.624, 3.331, 22.891], [10.411, 6.831, 24.276], [2.621, 10.2, 19.184], [7.934, 4.702, 11.652], [0.057, 1.579, 20.785], [5.208, 1.585, 20.722], [9.15, 3.33, 22.697], [10.332, 3.566, 16.853], [1.632, 1.641, 19.277], [7.741, 5.081, 23.18], [4.119, 10.315, 20.584], [9.153, 10.329, 22.696], [1.055, 5.081, 24.701], [6.116, 5.191, 17.276], [9.368, 10.448, 20.563], [1.054, 1.58, 24.707], [6.31, 8.582, 24.706], [6.628, 10.33, 22.888], [5.154, 3.331, 24.278], [3.545, 7.919, 12.972], [2.709, 8.528, 21.034], [6.629, 6.832, 22.893], [5.161, 10.329, 24.278], [1.378, 10.331, 22.892], [3.904, 10.328, 22.697], [2.724, 5.16, 21.172], [9.154, 6.832, 22.694], [10.084, 7.163, 15.69], [2.497, 8.582, 23.18], [2.49, 1.581, 23.181], [3.074, 5.35, 16.965], [2.75, 1.545, 21.018], [1.38, 6.833, 22.886], [0.339, 5.379, 17.524], [10.404, 3.33, 24.28], [8.656, 4.502, 16.132], [7.746, 8.581, 23.181], [1.061, 8.579, 24.703], [0.001, 8.623, 20.747], [10.459, 2.82, 18.655], [2.805, 4.35, 15.505], [9.316, 0.178, 17.197], [10.46, 0.814, 12.085], [1.186, 0.12, 11.42], [0.04, 5.149, 20.368], [1.453, 2.701, 16.054], [0.885, 4.975, 14.938], [7.092, 5.289, 15.82], [1.249, 2.338, 12.17], [7.471, 5.954, 12.921], [3.292, 1.863, 18.072], [3.612, 5.408, 14.258], [5.744, 9.016, 11.428], [7.99, 1.562, 20.97], [4.96, 8.698, 12.718], [6.586, 4.719, 14.047], [1.709, 7.688, 17.188], [4.186, 3.104, 15.819], [1.872, 0.782, 15.042], [3.863, 6.314, 13.08], [1.609, 4.958, 20.062], [5.833, 1.539, 17.221], [5.343, 3.429, 19.071], [1.584, 9.183, 11.617], [2.588, 6.535, 17.763], [7.804, 6.781, 19.109], [2.22, 3.609, 19.51], [2.407, 6.673, 19.278], [1.931, 9.61, 14.164], [8.579, 10.263, 13.778], [3.568, 0.664, 15.816], [7.438, 8.971, 14.587]]}, "structure_after_r2SCAN": {"cell_angstrom": [10.5, 10.5, 30.0], "elements": "Si O Si O O O O O O Si O O Si O O O Si O O O Si O O O Si O O O O O Si O Si Si Si Si Si Si O O O O O Si Si O O O Si O O Si O Si Si O O Si O Si O O O O Si O O O O O Si O O Hf O O O O O O O O Hf Hf O Hf O O Hf O O O O O O O O O Hf Hf Hf Hf Hf Hf Hf O Hf O O O O O Hf Hf Hf Hf O O O Hf O O O Hf O O O Hf O O O O O Hf Hf O O O O Hf O Hf O O O Nb Nb O Be O O O Nb Be Nb O O O O Be O O O Nb Be Be O O O Be O O O O O O Nb", "tags": "001010011000010001111111000001010000111000110110110101100110010001101110211221221112112121212112221212111221111211212211222211222212122112121221111111111111111111111111111111111", "positions_angstrom": [[4.132, 8.754, 5.994], [2.688, 8.373, 5.293], [0.122, 7.77, 17.142], [7.721, 10.191, 6.356], [5.17, 9.375, 21.157], [3.812, 10.216, 6.602], [1.936, 1.716, 6.113], [4.335, 2.608, 10.359], [8.425, 10.186, 11.259], [5.612, 3.394, 6.706], [0.353, 2.418, 8.203], [10.269, 0.332, 6.709], [8.254, 7.881, 8.53], [9.367, 2.913, 10.358], [8.756, 3.938, 7.965], [3.432, 5.638, 8.413], [9.342, 2.672, 8.796], [3.228, 5.218, 11.496], [1.263, 7.644, 13.606], [6.796, 2.88, 10.619], [2.233, 8.91, 13.232], [5.495, 5.137, 10.2], [6.094, 9.599, 14.122], [1.381, 6.132, 9.945], [0.407, 1.832, 6.664], [3.043, 1.366, 8.382], [9.001, 9.326, 8.513], [4.945, 4.82, 6.283], [0.233, 7.231, 5.614], [10.02, 8.783, 18.267], [9.237, 6.753, 6.053], [3.738, 7.36, 10.107], [8.638, 3.799, 6.338], [2.546, 6.866, 9.038], [3.883, 5.871, 6.858], [1.753, 7.31, 6.14], [9.063, 0.646, 12.421], [4.35, 2.514, 17.05], [2.078, 1.53, 10.956], [9.83, 2.774, 5.837], [2.514, 5.866, 5.962], [5.71, 3.415, 8.311], [9.12, 2.367, 16.91], [1.833, 4.743, 10.754], [7.04, 8.724, 6.136], [1.758, 2.222, 13.712], [0.134, 11.31, 18.91], [8.46, 1.379, 8.318], [5.539, 3.544, 9.882], [8.303, 2.094, 12.585], [4.424, 7.41, 6.882], [7.434, 8.885, 11.283], [5.634, 8.903, 5.332], [4.462, 6.125, 10.969], [8.151, 3.17, 11.388], [9.16, 6.843, 7.676], [8.917, 5.226, 5.625], [2.874, 2.253, 9.753], [7.814, 7.768, 10.105], [3.354, 1.25, 6.814], [6.888, 8.104, 7.658], [0.947, 3.966, 11.825], [7.098, 3.296, 6.041], [4.581, 2.198, 6.302], [8.854, 0.055, 7.468], [2.175, 3.689, 9.548], [7.246, 7.18, 15.035], [1.863, 7.658, 7.76], [7.809, 8.041, 12.668], [5.352, 6.59, 12.294], [0.18, 6.814, 14.462], [8.114, 7.74, 5.39], [9.025, 2.408, 24.811], [6.461, 2.508, 19.387], [7.964, 5.896, 21.194], [6.216, 2.405, 24.862], [9.026, 5.91, 24.809], [0.433, 0.591, 16.238], [1.286, 4.157, 23.05], [3.782, 9.406, 24.812], [7.924, 9.462, 21.188], [8.06, 9.958, 16.355], [3.947, 7.663, 20.778], [10.32, 11.155, 24.438], [7.84, 4.2, 19.247], [3.945, 4.184, 20.73], [3.776, 2.413, 24.807], [5.127, 5.952, 21.047], [7.654, 2.407, 23.339], [5.526, 11.038, 19.308], [3.817, 7.656, 22.853], [9.405, 6.207, 13.616], [9.032, 9.408, 24.812], [8.101, 0.562, 18.994], [5.315, 7.758, 19.228], [3.773, 5.91, 24.813], [6.215, 5.906, 24.863], [3.811, 4.164, 22.853], [1.395, 9.414, 19.382], [5.07, 7.657, 24.438], [6.537, 9.34, 19.695], [2.405, 5.908, 23.337], [9.302, 4.118, 20.608], [9.234, 7.622, 20.714], [6.525, 5.932, 19.58], [6.536, 4.157, 23.049], [10.323, 7.657, 24.434], [2.577, 10.996, 19.282], [8.126, 4.766, 11.756], [-0.011, 2.396, 20.938], [5.137, 2.418, 20.935], [9.062, 4.156, 22.855], [10.34, 4.289, 16.97], [1.6, 2.455, 19.417], [7.653, 5.907, 23.338], [4.048, 11.133, 20.743], [9.065, 11.155, 22.854], [0.967, 5.908, 24.86], [6.143, 5.946, 17.465], [9.325, 11.233, 20.732], [0.966, 2.406, 24.866], [6.222, 9.408, 24.864], [6.54, 11.156, 23.046], [5.066, 4.157, 24.436], [3.834, 8.431, 13.214], [2.618, 9.364, 21.167], [6.541, 7.658, 23.052], [5.073, 11.155, 24.437], [1.29, 11.157, 23.05], [3.816, 11.154, 22.855], [2.626, 6.029, 21.31], [9.066, 7.658, 22.852], [9.988, 7.84, 15.584], [2.409, 9.408, 23.338], [2.402, 2.408, 23.339], [2.985, 5.978, 17.157], [2.672, 2.346, 21.163], [1.292, 7.659, 23.044], [0.027, 6.216, 17.598], [10.316, 4.156, 24.438], [8.511, 4.888, 16.212], [7.658, 9.407, 23.34], [0.973, 9.406, 24.861], [-0.061, 9.363, 20.774], [10.447, 3.675, 18.806], [2.826, 4.969, 15.692], [9.348, 0.675, 17.392], [10.591, 1.022, 12.12], [1.329, 0.312, 11.492], [-0.019, 5.969, 20.513], [1.518, 3.356, 16.256], [0.887, 5.548, 15.182], [6.872, 5.495, 15.911], [1.184, 2.473, 12.21], [7.631, 6.073, 12.977], [3.383, 2.665, 18.322], [3.679, 5.994, 14.418], [5.906, 9.296, 11.469], [7.926, 2.324, 21.065], [5.215, 9.199, 12.814], [6.652, 4.893, 14.02], [1.674, 8.318, 17.099], [4.324, 3.835, 16.024], [1.928, 1.249, 15.233], [4.256, 6.928, 13.4], [1.514, 5.677, 20.286], [5.906, 2.344, 17.414], [5.345, 4.247, 19.283], [1.821, 9.449, 11.804], [2.534, 7.278, 17.823], [7.831, 7.629, 19.32], [2.178, 4.413, 19.676], [2.442, 7.598, 19.317], [2.177, 10.066, 14.377], [8.9, 10.292, 13.799], [3.62, 1.382, 16.061], [7.717, 9.136, 14.731]]}, "run_times": ["melt and quench of 2 cells with the learned potential PET-MAD, 64 runs (177 atoms): 2,100 to 5,420 s each on 4 vCPUs (AMD EPYC, Intel Xeon).", "r²SCAN relaxation, 127 runs (177 atoms): 115 to 738 s each on 16 vCPUs (AMD EPYC, Intel Xeon).", "HSE06 single point, 4 runs (177 atoms): 435 to 541 s each on 16 vCPUs (AMD EPYC)."]}